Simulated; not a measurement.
{"formula": "KAgRhF6", "space_group": "P312", "property": "band gap", "method": {"name": "HSE06, without phonons or spin–orbit coupling", "program": "dft", "known_error": "In our one test on a magnet of a 4d or 5d metal HSE06's gap was about 2 eV wider than the measured one, and in 44 magnetic insulators of 3d metals it missed by 0.7 eV on average."}, "notes": ["The least direct gap is taken within one spin.", "HSE06's band edges were sought on its k-mesh, at points where the ground state's bands lie at or near their edges, and where its own levels pointed to a narrower gap. So a place that symmetry doesn't fix is usually taken from those bands, and is only rough.", "An atomic sphere holds only a third to three quarters of a 4d or 5d ion's spin.", "Coordinates of k are in the reciprocal axes of the conventional cell.", "The remaining notes are on the crystal's structure and ground state.", "Without a U, r²SCAN can turn an insulating oxide or halide with moments into a metal.", "r²SCAN can give a metal moments that are too large, or that the real one lacks, and can choose the wrong order."], "caution": "The crystal's structure or ground state is in some doubt; see the notes after the results.", "values": {"band_gap_eV": 1.37, "gap_type": "indirect", "valence_top_at": "near k = (0.33, 0.33, 0.03)", "conduction_bottom_at": "Γ", "least_direct_gap_eV": 1.43, "least_direct_gap_at": "Γ", "sizes_of_the_largest_moments_within_atomic_spheres_μB": {"Rh": 0.62}}, "structure": {"cell": {"a": 5.888, "c": 5.193}, "sites": [["K", "1a", 0, 0, 0], ["Ag", "1d", "1/3", "2/3", 0.5], ["Rh", "1f", "2/3", "1/3", 0.5], ["F", "6l", 0.3973, 0.059, 0.707]], "relaxed_in": "r²SCAN", "starting_structure": "a calculated one from the Alexandria database"}, "ground_state": {"method": "r²SCAN", "program": "dft", "energy_above_hull_meV_per_atom": 30, "band_gap_eV": 0.0, "magnetic_order": "ferromagnetic", "kind_of_order_is_decided_in_this_method": false}, "notes_on_the_results": {"notes": ["Both edges belong to the minority spin.", "The structure was relaxed as a metal's, since r²SCAN leaves it no gap.", "The remaining notes are on the crystal's structure and ground state.", "The magnetic order is undecided, since the lowest states are too close to rank with confidence.", "The Rh ions lie on a symmetry axis and, by a rough count from the net moment, may have their d level partly filled. Uniform strains that split it led to no clearly lower state, but no run started from a Jahn–Teller distortion that alternates from ion to ion. So r²SCAN could have missed a gap that needs such a distortion, or an order of the orbitals or charges.", "The ground state leaves out spin–orbit coupling, which is strong on Rh, and can change or remove the moments, and with them the order and any gap."]}, "run_times": {"this_property": ["HSE06 single point with band energies, 2 runs (9 atoms, 150 k-points, spin-polarised): 40 s (bands at 3 k-points) and 44 s (bands at 5 k-points) on 16 vCPUs (AMD EPYC)."]}}